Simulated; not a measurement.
{"formula": "Ca2Sc2Bi2S", "space_group": "I4/mmm", "property": "Bader charges", "method": {"name": "r²SCAN+rVV10, with Bader's analysis of the density", "program": "our DFT code", "known_error": "In our tests on over 100 crystals, our DFT code's and VASP's mean charges of an element differed by 0.01 e in the median, and by about 0.3 e at most, in perchlorates, where our DFT code's match a calculation with all the electrons."}, "notes": ["A Bader charge is not an oxidation state: in a salt it's usually smaller, and in an alloy it also counts how the atoms share the space.", "Our own script averages the atoms' charges, and gives any maximum of the density on a bond between two like atoms of a non-metal or metalloid to those atoms.", "Electrons between the atoms, as in an electride, count as an atom's unless the density has a maximum there.", "The values leave out spin–orbit coupling."], "caution": "The crystal's structure or ground state is in some doubt; see the notes after the results.", "values": {"mean_charges_e": {"Ca": 1.4, "Sc": 1.44, "Bi": -1.94, "S": -1.81}, "mean_basin_volumes_Å3": {"Ca": 16.3, "Sc": 12.8, "Bi": 53.8, "S": 25.0}}, "structure": {"cell": {"a": 4.837, "c": 16.301}, "sites": [["Ca", "4e", 0, 0, 0.1708], ["Sc", "4c", 0, 0.5, 0], ["Bi", "4e", 0, 0, 0.3684], ["S", "2a", 0, 0, 0]], "relaxed_in": "r²SCAN+rVV10", "starting_structure": "a calculated one from the Alexandria database"}, "ground_state": {"method": "r²SCAN+rVV10", "program": "our DFT code", "energy_above_hull_meV_per_atom": 90, "magnetic_order": "ferromagnetic", "kind_of_order_is_decided_in_this_method": false}, "notes_on_the_results": {"notes": ["The remaining notes are on the crystal's structure and ground state.", "The magnetic order is undecided, since the lowest states are too close to rank with confidence. DFT often gives a metal weak moments that the real one lacks, so this one's may not be real."]}, "run_times": {"this_property": ["Our DFT code, r²SCAN+rVV10 single point with Bader charges (7 atoms, 512 k-points, spin-polarised): 28 s on 16 vCPUs (AMD EPYC)."]}}